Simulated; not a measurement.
{"formula": "RbCuCl3", "space_group": "Pbcn", "property": "refractive index and optical absorption", "method": {"name": "r²SCAN+rVV10 by independent particles, moved to HSE06's gap, without excitons, local fields, phonons or spin–orbit coupling", "program": "dft", "known_error": "We have no test on magnets, and in our tests on 54 other crystals with direct gaps over 1.2 eV, it missed the refractive index measured below the gap by 3% on average."}, "notes": ["The onsets share the error of HSE06's gap. In our tests on 44 magnetic insulators of 3d metals, HSE06 missed the measured gap, mostly an edge of absorption, by 0.7 eV on average, and was usually too wide.", "The remaining notes are on the crystal's structure and ground state.", "A real form can lie above another if it is made at high pressure or temperature. DFT can also misrank two forms, as r²SCAN puts rutile above anatase, and hcp Co above bcc.", "Without a U, the gap in r²SCAN+rVV10 of a compound with moments on an open d shell can be several times too narrow.", "r²SCAN+rVV10 can choose the wrong magnetic order, or give one to a crystal that really has none."], "caution": "Some of these results are doubtful; see the notes after them.", "values": {"refractive_index_at_long_wavelengths": 1.83, "electronic_permittivity": 3.34, "refractive_index_at_589_nm": 1.92, "birefringence_at_long_wavelengths": 0.004, "birefringence_at_589_nm": 0.005, "abbe_number": 7.3, "onset_of_direct_absorption_at_1_per_μm_eV": 2.77, "onset_above_band_gap_eV": 0.01, "onset_of_direct_absorption_at_10_per_μm_eV": 2.87, "direct_absorption_at_589_nm_per_μm": 0, "efficiency_of_an_ideal_solar_cell_0.5_μm_thick_by_direct_absorption_percent": 7.3}, "structure": {"cell": {"a": 6.929, "b": 11.706, "c": 6.082}, "sites": [["Rb", "4c", 0, 0.3361, 0.25], ["Cu", "4a", 0, 0, 0], ["Cl", "4c", 0, 0.8474, 0.25], ["Cl", "8d", 0.2454, 0.0851, 0.193]], "relaxed_in": "r²SCAN+rVV10", "starting_structure": "a calculated one from the Materials Project"}, "ground_state": {"method": "r²SCAN+rVV10", "program": "dft", "energy_above_hull_meV_per_atom": 16, "magnetic_order": "antiferromagnetic"}, "notes_on_the_results": {"notes": ["Every transition is moved up by 1.76 eV, which makes the least direct gap 2.76 eV, as in HSE06. That is also its band gap.", "The transition across r²SCAN+rVV10's least direct gap is forbidden or nearly so: its Kane energy 2|p|²/m is under 0.01 eV. The first transition at that point whose mean Kane energy is 1 eV or more lies 2.70 eV higher.", "The polarisations' onsets lie close together: their spread, from where one reaches 1 per μm to where all do, is 0.03 eV.", "Up to 10 eV, the mean ε₂, smoothed by 0.1 eV, has 5 peaks, of which the lowest in energy and the most prominent are 1.6 at 3.0 eV, 2.1 at 3.9 eV, 1.5 at 5.0 eV and 1.3 at 6.1 eV.", "Sunlight (AM1.5G) offers 3.4 mA/cm² above the band gap of 2.76 eV, of which a film 500 nm thick on a mirror, with no reflection at its front, absorbs 3.2. With only the radiative loss of a perfect absorber with that gap, a film's efficiency would be 7.3%. That is as uncertain as the absorption near the edge.", "The shift exceeds the gap that it corrects, so the strength of the absorption near the edge is uncertain. Where that absorption is strong, the index is uncertain too, even at long wavelengths. In a magnet one shift for all transitions is crude, and those within an ion's own shell, which colour many such crystals, are missing.", "The remaining notes are on the crystal's structure and ground state.", "The crystal lies 16 meV per atom above another structure of this formula, one from the Materials Project in space group I4/mcm."]}, "run_times": {"this_property": ["HSE06 single point with band energies (40 atoms, 6 k-points, bands at 8 k-points, spin-polarised): 3.2 min on 32 vCPUs (Intel Xeon).", "r²SCAN+rVV10 single point with independent-particle optics (40 atoms, 40 k-points, 20-point k-mesh for the optics, 375 bands, k·p interpolation between the k-points, spin-polarised): 3.0 min on 16 vCPUs (AMD EPYC).", "r²SCAN+rVV10 single point with independent-particle optics (40 atoms, 40 k-points, 1 k-point for the optics, 59 empty bands, spin-polarised): 2.4 min on 16 vCPUs (AMD EPYC).", "Together these used 3.1 vCPU-hours."]}}